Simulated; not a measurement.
{"title": "The resistivity that dilute O adds to Al3Li", "method": "Plane-wave PAW DFT in our DFT code, at 570 eV with a Fermi–Dirac smearing of 0.1 eV. In a small cell of 64 sites, r²SCAN relaxed each defect from one or more shaken starts with no symmetry, and the lowest end was searched for lower electronic and magnetic states in each functional but LAK, which is run without spin, and only where r²SCAN finds no moment. A moment that gains under 0.01 eV is dropped. That form, and up to two within 0.2 eV of it, were then relaxed with their symmetry held in a large cell of 216 sites at the crystal's own lattice, which chose between them. The resistivity is that of a lone defect in the infinite metal, to all orders in the large cell's self-consistent potential (on 3×3×3 k-points), and is averaged over its equivalent sites and orientations. One at.% is one defect for each 100 of the crystal's atoms. PBEsol, RPBE and LAK take the same structure, scaled to their own volume of the crystal. It's the cold, dilute limit, with no phonons, clusters or Kondo effect, and with no spin–orbit coupling unless that is named.", "our tests": "In our r²SCAN tests on about ten symmetric defects in six good metals, a denser mesh or a smearing of 0.04 eV changed the resistivity by at most 2%, and a cell of half the size by at most 4% (or 5% for one very weak scatterer). On 28 impurities' places, about twice as many fresh starts of the same kinds found nothing lower by more than about 0.01 eV, but other kinds of start often did. The functionals' spread is no bound on the error. Every guest between the sites also had a separate search, which began with it in a host atom's place. That found a lower form for about one in twelve, all in compounds, and their records give that form or tell of it. About half of all the guests between the sites also had a wider search in VASP, which led to a form lower than ours for about 4% of them, so some of the rest probably have one too. Where H, B, C, N, O, F, P, S, Cl or Ar stands for a host atom, it was also searched from farther off that site. That found a lower form or pair at about one site in five, as their records say. Other guests had that search only in a few roomy hosts. About 600 of the searched sites also had a wider search in VASP, which led to a still lower form or pair at about 4% of them, so some of the rest probably have one too.", "lab check": "This method passed its lab check on elemental metals. The main method differed from the measured residual resistivities of 67 solutes and vacancies, in 12 elemental metals, by 30% on average, where our limit for passing is 35%. The 6 vacancies were off by a factor of 1.6 on average (5 too high), and the 12 solutes in cobalt by a factor of 1.6 on average (11 too low). The worst was a magnetic solute, too low by a factor of 4.9 in r²SCAN, but within a quarter in three other functionals. The main method differed from 6 less certain values, among them Ru's only two, by a factor of 2.3 on average. We found no measurement for Rh, Ir or a compound.", "host": {"formula": "Al3Li", "structure": "L12", "space group": "Pm-3m (221)", "a, b and c in r²SCAN, Å": [4.001, 4.001, 4.001]}, "defects": [{"defect": "O between the sites", "the added resistivity in the dilute limit, in µΩ·cm per at.%, as a mean over directions": {"r²SCAN": 7.19, "PBEsol": 6.98, "RPBE": 7.02, "LAK": 7.37}, "the methods' range, as % of their mean": 5, "that resistivity from the small cell, in r²SCAN": {"relaxed": 7.16}, "the relaxed defect, in r²SCAN": {"nearest atoms' distances from it, Å (and those of their sites in the perfect crystal)": ["3 Al at 1.83 (1.72)", "1 Li at 1.85 (1.78)"], "largest move of a host atom, Å": 0.11, "swelling of the crystal at a fixed number of sites, Å³, from the stress": 9.2, "Bader charge, e": -1.91, "host atoms' median Bader charges, e": {"Li": 0.85, "Al": -0.28}}, "search": {"starts": 5, "of which ended in this form": 3, "next lowest ends, in r²SCAN": [{"eV higher, in the small cell": 0.56, "nearest atoms": {"Al": 2, "Li": 2}, "shortest distance, Å": 1.8}, {"eV higher, in the small cell": 0.56, "nearest atoms": {"Li": 2, "Al": 4}, "shortest distance, Å": 2.02}]}}, {"defect": "O beside a vacancy on the Li site", "the added resistivity in the dilute limit, in µΩ·cm per at.%, as a mean over directions": {"r²SCAN": 7.58, "PBEsol": 7.36, "RPBE": 7.39, "LAK": 7.78}, "the methods' range, as % of their mean": 6, "that resistivity from the small cell, in r²SCAN": {"relaxed": 7.54, "with the host's atoms left on their sites": 7.2}, "the relaxed defect, in r²SCAN": {"nearest atoms' distances from it, Å (and those of their sites in the perfect crystal)": ["3 Al at 1.80 (1.73)"], "largest move of a host atom, Å": 0.09, "distance from the site's middle, Å": 1.74, "swelling of the crystal at a fixed number of sites, Å³, from the stress": 3.0, "Bader charge, e": -1.87, "host atoms' median Bader charges, e": {"Li": 0.85, "Al": -0.28}}, "search": {"starts": 10, "of which ended in this form": 2, "next lowest ends, in r²SCAN": [{"eV higher, in the small cell": 0.21, "nearest atoms": {"Al": 3, "Li": 1}, "shortest distance, Å": 1.82}, {"eV higher, in the small cell": 0.36, "nearest atoms": {"Al": 4}, "shortest distance, Å": 1.88}]}, "doubts": ["Some of these results are doubtful; see the notes after them."], "notes_on_the_results": {"doubts": ["In r²SCAN it lies 0.3 eV above two separate defects, O between the sites and a vacancy on the Li site, so it's probably only metastable against parting into those."]}}, {"defect": "O bound to a vacancy on the Al site", "the added resistivity in the dilute limit, in µΩ·cm per at.%, as a mean over directions": {"r²SCAN": 12.3, "PBEsol": 11.7, "RPBE": 11.6, "LAK": 13.0}, "the methods' range, as % of their mean": 12, "that resistivity from the small cell, in r²SCAN": {"relaxed": 12.4, "with the host's atoms left on their sites": 12.3}, "the relaxed defect, in r²SCAN": {"nearest atoms' distances from it, Å (and those of their sites in the perfect crystal)": ["1 Al at 1.90 (1.82)", "2 Al at 1.93 (2.01)", "2 Li at 2.00 (2.01)"], "largest move of a host atom, Å": 0.13, "distance from the site's middle, Å": 2.18, "swelling of the crystal at a fixed number of sites, Å³, from the stress": -0.6, "Bader charge, e": -1.92, "host atoms' median Bader charges, e": {"Li": 0.85, "Al": -0.28}}, "search": {"starts": 6, "of which ended in this form": 2, "next lowest ends, in r²SCAN": [{"eV higher, in the large cell": 0.16, "nearest atoms": {"Al": 3, "Li": 3}, "shortest distance, Å": 1.94}, {"eV higher, in the small cell": 0.31, "nearest atoms": {"Al": 2, "Li": 1}, "shortest distance, Å": 1.76}]}, "doubts": ["Some of these results are doubtful; see the notes after them."], "notes_on_the_results": {"doubts": ["Its r²SCAN energy of formation is about 0.4 eV higher than in the small cell, and so may not have converged."]}}], "where it sits": {"about": "Each place's energy over the lowest one's, in eV, with any host atom that it replaces returned to the crystal. Vibrations are left out, and this doesn't say how much dissolves. The energies depend on the host's chemical potentials, and are given at the two outer bounds, where one of its own point defects costs nothing. A compound that forms a second phase first can stop an eV or more short of either. A functional is left out if those defects lack it, or if in it they would form by themselves. A place that is lowest at both bounds is lowest at any composition, and otherwise these don't settle it.", "at the bound that is rich in Al": {"between the sites": {"r²SCAN": 0.0, "PBEsol": 0.0, "RPBE": 0.0}, "beside a vacancy on the Li site": {"r²SCAN": 0.69, "PBEsol": 0.74, "RPBE": 0.61}, "bound to a vacancy on the Al site": {"r²SCAN": 0.92, "PBEsol": 0.93, "RPBE": 0.84}}, "at the bound that is rich in Li": {"between the sites": {"r²SCAN": 0.0, "PBEsol": 0.0, "RPBE": 0.0}, "beside a vacancy on the Li site": {"r²SCAN": 1.06, "PBEsol": 1.08, "RPBE": 0.95}, "bound to a vacancy on the Al site": {"r²SCAN": 0.79, "PBEsol": 0.82, "RPBE": 0.72}}, "halfway between those": {"between the sites": {"r²SCAN": 0.0, "PBEsol": 0.0, "RPBE": 0.0}, "beside a vacancy on the Li site": {"r²SCAN": 0.88, "PBEsol": 0.91, "RPBE": 0.78}, "bound to a vacancy on the Al site": {"r²SCAN": 0.86, "PBEsol": 0.87, "RPBE": 0.78}}}, "series": ["The resistivity of O between the sites in conductors for wiring", "The resistivity of foreign atoms between the sites of Al3Li", "The resistivity of O in place of an atom in conductors for wiring", "The resistivity of foreign atoms on the Li site of Al3Li", "The resistivity of foreign atoms on the Al site of Al3Li"], "structures, in r²SCAN": {"crystal": {"primitive vectors, Å": [[4.001, 0.0, 0.0], [0.0, 4.001, 0.0], [0.0, 0.0, 4.001]], "atoms, Å": ["Li 0 0 0", "Al 2.0005 2.0005 0", "Al 2.0005 0 2.0005", "Al 0 2.0005 2.0005"], "supercell, in primitive vectors": [[3, 0, 3], [0, 3, 3], [-3, 0, 3]]}, "O between the sites": {"place in the crystal, Å": [1.026, 2.975, 2.975], "nearest atoms, from there": ["O 0 0 0", "Al -1.111 -1.027 -1.027", "Al 1.027 -1.027 1.111", "Al 1.027 1.111 -1.027", "Li -1.071 1.071 1.071", "Al 3.003 -0.971 -0.971", "Al 0.971 -0.971 -3.003", "Al 0.971 -3.003 -0.971", "Li 3.032 1.046 1.046", "Li -1.046 -3.032 1.046", "Li -1.046 1.046 -3.032", "Al -3.066 -0.996 1.034", "Al -1.034 -0.996 3.066", "Al 0.996 3.066 1.034", "Al 0.996 1.034 3.066", "Al -1.034 3.066 -0.996", "Al -3.066 1.034 -0.996", "Li 2.98 1.028 -2.98", "Li -1.028 -2.98 -2.98", "Li 2.98 -2.98 1.028", "Al 2.993 3.041 -0.97", "Al 0.97 -2.993 3.041", "Al 0.97 3.041 -2.993", "Al 2.993 -0.97 3.041", "Al -3.041 -0.97 -2.993", "Al -3.041 -2.993 -0.97"]}, "O beside a vacancy on the Li site": {"place in the crystal, Å": [0.0, 0.0, 0.0], "nearest atoms, from there": ["O 1.003 1.003 1.003", "Al -1.967 -1.967 0.01", "Al 0.01 -1.967 -1.967", "Al -1.967 0.01 -1.967", "Al 2.001 -0.012 -2.019", "Al -0.012 2.001 -2.019", "Al 2.001 -2.019 -0.012", "Al -0.012 -2.019 2.001", "Al -2.019 2.001 -0.012", "Al -2.019 -0.012 2.001", "Al 2.019 2.019 -0.087", "Al 2.019 -0.087 2.019", "Al -0.087 2.019 2.019", "Li 0.001 0.001 -4.002", "Li 0.001 -4.002 0.001", "Li -4.002 0.001 0.001", "Li 4.054 -0.022 -0.022", "Li -0.022 -0.022 4.054", "Li -0.022 4.054 -0.022", "Al -1.991 -1.991 -3.99", "Al -1.991 -3.99 -1.991", "Al -3.99 -1.991 -1.991"]}, "O bound to a vacancy on the Al site": {"place in the crystal, Å": [2.0, 2.0, 0.0], "nearest atoms, from there": ["O 0 -2.177 0", "Al 0 -1.91 1.908", "Al 0 -1.91 -1.908", "Li 1.95 1.945 0", "Li -1.95 1.945 0", "Li 1.984 -1.941 0", "Li -1.984 -1.941 0", "Al 0 1.988 -2.04", "Al 0 1.988 2.04", "Al 2.029 0.033 -2.065", "Al 2.029 0.033 2.065", "Al -2.029 0.033 2.065", "Al -2.029 0.033 -2.065", "Al 0 3.964 0", "Al 3.978 0.007 0", "Al -3.978 0.007 0", "Al 0 0.007 4.005", "Al 0 0.007 -4.005", "Al 0 -4.074 0", "Li 1.986 -2.001 -3.98", "Li -1.986 -2.001 3.98", "Li -1.986 -2.001 -3.98", "Li 1.986 -2.001 3.98"]}}, "run_times": ["r²SCAN relaxation of the perfect crystal in our DFT code (4 atoms): 8 s on 8 vCPUs (AMD EPYC).", "r²SCAN relaxations from several starts, without symmetry, in our DFT code, 3 runs (64 to 65 atoms): 453 to 802 s each on 16 vCPUs (AMD EPYC, Intel Xeon, Intel Xeon Platinum 8375C).", "r²SCAN search for lower electronic states in our DFT code, 3 runs (64 to 65 atoms): 61 to 210 s each on 16 vCPUs (AMD EPYC, Intel Xeon).", "PBEsol stresses of the perfect crystal, for its volume, in our DFT code (4 atoms): 7 s on 8 vCPUs (Intel Xeon).", "PBEsol search for lower electronic states in our DFT code, 3 runs (64 to 65 atoms): 97 to 191 s each on 16 vCPUs (AMD EPYC 9755, Intel Xeon).", "RPBE stresses of the perfect crystal, for its volume, in our DFT code (4 atoms): 6 s on 8 vCPUs (Intel Xeon).", "RPBE search for lower electronic states in our DFT code, 3 runs (64 to 65 atoms): 70 to 86 s each on 16 vCPUs (Intel Xeon 6975P-C).", "r²SCAN relaxation in our DFT code, 4 runs (216 to 217 atoms): 173 to 462 s each on 16 vCPUs (AMD EPYC, Intel Xeon, Intel Xeon 6975P-C).", "r²SCAN residual resistivity in our DFT code, 8 runs (64 to 217 atoms): 29 to 578 s each on 16 vCPUs (AMD EPYC, AMD EPYC 9R45, Intel Xeon, Intel Xeon 6975P-C, Intel Xeon Platinum 8375C).", "PBEsol residual resistivity in our DFT code, 3 runs (216 to 217 atoms): 127 to 368 s each on 16 vCPUs (AMD EPYC, Intel Xeon).", "RPBE residual resistivity in our DFT code, 3 runs (216 to 217 atoms): 142 to 254 s each on 16 vCPUs (AMD EPYC, Intel Xeon).", "LAK stresses of the perfect crystal, for its volume, in our DFT code (4 atoms): 9 s on 8 vCPUs (Intel Xeon).", "LAK residual resistivity in our DFT code, 3 runs (216 to 217 atoms): 222 to 741 s each on 16 vCPUs (AMD EPYC, AMD EPYC 9755, Intel Xeon).", "r²SCAN single point on the perfect supercell in our DFT code, 2 runs (64 to 216 atoms): 6 to 24 s each on 16 vCPUs (AMD EPYC, Intel Xeon).", "PBEsol single point on the perfect supercell in our DFT code (216 atoms): 15 s on 16 vCPUs (Intel Xeon).", "RPBE single point on the perfect supercell in our DFT code (216 atoms): 13 s on 16 vCPUs (Intel Xeon).", "r²SCAN stresses of the perfect crystal, for its volume, in our DFT code (4 atoms): 8 s on 8 vCPUs (Intel Xeon)."]}